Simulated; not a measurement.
{"formula": "SrCa4Pd2", "space_group": "P2_1/m", "property": "Bader charges", "method": {"name": "r²SCAN, with Bader's analysis of the density", "program": "our DFT code", "known_error": "In our tests on over 100 crystals, our DFT code's and VASP's mean charges of an element differed by 0.01 e in the median, and by about 0.3 e at most, in perchlorates, where our DFT code's match a calculation with all the electrons."}, "notes": ["Sites are numbered by element in the order of the structure's list, and are given only where an element's atoms differ by 0.05 e or more.", "A Bader charge is not an oxidation state: in a salt it's usually smaller, and in an alloy it also counts how the atoms share the space.", "Our own script averages the atoms' charges, and gives any maximum of the density on a bond between two like atoms of a non-metal or metalloid to those atoms.", "Electrons between the atoms, as in an electride, count as an atom's unless the density has a maximum there."], "values": {"mean_charges_e": {"Sr": 1.14, "Ca": 1.05, "Pd": -2.66}, "charges_of_unlike_sites_e": {"Ca1": 0.86, "Ca2": 1.04, "Ca3": 1.15, "Pd1": -2.49, "Pd2": -2.83}, "mean_basin_volumes_Å3": {"Sr": 26.7, "Ca": 21.3, "Pd": 53.2}}, "structure": {"cell": {"a": 8.035, "b": 6.717, "c": 8.825, "beta": 113.43}, "sites": [["Sr", "2e", 0.003, 0.25, 0.3369], ["Ca", "2e", 0.3294, 0.25, 0.7723], ["Ca", "2e", 0.6248, 0.25, 0.483], ["Ca", "4f", 0.2466, 0.0001, 0.0779], ["Pd", "2e", 0.5869, 0.25, 0.1274], ["Pd", "2e", 0.9764, 0.25, 0.7895]], "relaxed_in": "r²SCAN", "starting_structure": "a calculated one from the Alexandria database"}, "ground_state": {"method": "r²SCAN", "program": "our DFT code", "energy_above_hull_meV_per_atom": 53, "magnetic_order": "none"}, "run_times": {"this_property": ["Our DFT code, r²SCAN single point with Bader charges (14 atoms, 216 k-points): 16 s on 16 vCPUs (AMD EPYC)."]}}